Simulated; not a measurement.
{"formula": "Cs2LiScCl6", "space_group": "R-3m", "property": "point defect", "of": {"defect": "Li on Sc's site", "site": ["Sc", "3a", 0, 0, 0]}, "method": {"name": "HSE06 supercell at one k-point, with the atoms held where r²SCAN+rVV10 left them after a search in PBEsol, and corrected for its size", "program": "VASP 6.6.1, with our DFT code for the band gap and the permittivities, and pydefect 0.10.1 for the correction", "known_error": "This sort of defect wasn't checked systematically, but donors' levels deeper than 0.1 eV were 0.3 eV from measured ones on average, and anion vacancies' 0.5 eV; it binds localised holes less deeply than our study in r²SCAN, by up to 2 eV in the widest gaps."}, "notes": ["Charges from +2 to −2 were calculated, in a supercell of 60 atoms whose images lie 12.5 Å apart. There, at one mean-value k-point, away from Γ, VASP relaxed 18 defect structures with PBEsol, and then, with r²SCAN+rVV10, the best at each charge that the defect held. A relaxation stops, often at its first step in the second functional, once it is predicted to gain under 4 meV more in the first or 8 meV in the second, and that gain is counted. One that runs out of steps may have up to 50 meV left. The size correction (after Kumagai and Oba) uses a static permittivity of 7.4 to 8.5 by axis. Of two sites it is on the one that is lowest at a charge of −2, by 0.19 eV in PBEsol. Its other charges were started only there, and on another site its levels may differ.", "This Li has no valence electron left to give once the defect's charge is −2, so at 0 the further holes are on the host's atoms. Only the nearest neighbours are listed, so longer bonds may be left out.", "The remaining notes are on the crystal's structure and ground state.", "The gap of a halide in r²SCAN+rVV10 is typically 25 to 35% too narrow, by our tests."], "caution": "Some of these results are doubtful; see the notes after them.", "structure": {"cell": {"a": 7.224, "c": 35.647}, "sites": [["Cs", "6c", 0, 0, 0.1261], ["Cs", "6c", 0, 0, 0.2893], ["Li", "6c", 0, 0, 0.4109], ["Sc", "3a", 0, 0, 0], ["Sc", "3b", 0, 0, 0.5], ["Cl", "18h", 0.1588, 0.8412, 0.4583], ["Cl", "18h", 0.1627, 0.8373, 0.0401]], "relaxed_in": "r²SCAN+rVV10", "starting_structure": "a measured one from the Crystallography Open Database"}, "values": {"host_band_gap_eV": 5.41, "stable_charges": [0, -2], "further_charges_may_be_stable": true, "transition_levels": [{"charges": "0/-2", "above_valence_band_eV": 1.63, "below_conduction_band_eV": 3.79}]}, "ground_state": {"method": "r²SCAN+rVV10", "program": "our DFT code", "energy_above_hull_meV_per_atom": 0, "magnetic_order": "none"}, "notes_on_the_results": {"notes": ["VASP then ran HSE06 on three of the defect's structures and on the perfect cell, with the atoms held. Those are the states that were stable in r²SCAN or might become so, and the hybrid hasn't tested any other charge. The valence-band top is the perfect cell's highest level, moved by r²SCAN's step from its k-point to the true top, and the gap of 5.4 eV is HSE06's by our DFT code.", "As the Fermi level rises through the gap, the defect's charge goes from 0 to −2. (0/−2) lies 1.63 eV above the valence-band top and 3.79 eV below the conduction-band bottom. It takes more than one electron at once, but there the charge −1 lies 0.08 eV higher, so near that a negative U isn't shown. No positive state was found to be stable in the gap.", "Counting from the valence-band top, the study from r²SCAN+rVV10's energies, in the same gap, has (0/−1) unsettled at 0.54 eV; (−1/−2) at 2.36 eV. That study's energy at a charge of −1 isn't plain r²SCAN's, whose self-interaction tends to spread a carrier. The trapped hole's energy is taken from its orbital, as calculated in the same structure without that carrier.", "At a charge of −2, it has 6 Cl at 2.57 to 2.61 Å, where Sc had 6 Cl at 2.49 Å. At a charge of 0, it has 4 Cl at 2.27 to 2.60 Å, where Sc had 6 Cl at 2.49 Å (of which 2 Cl are now 2.80 Å away), and lies 0.6 Å off the site, and 2 Cl atoms have moved 0.8 Å off their sites, and two Cl have formed a bond of 1.98 Å.", "With self-interaction taken out, the study in r²SCAN traps a hole 2.36 eV from the valence-band top, at a charge of −1. Methods can differ by half an eV or more on such a carrier, even on one structure.", "At a charge of +1, r²SCAN+rVV10's own state would be stable. It is left out, since this method can't put a further hole's energy on the same footing as the trapped first one's, so the defect may well turn positive.", "HSE06 often makes so wide a gap too narrow, by a few tenths of an eV or, in the widest, by over 2 eV, so levels may lie further from one edge or both than is given, and one just inside the true gap may be missed."]}, "run_times": {"this_property": ["Our DFT code, r²SCAN single point, 2 runs (20 atoms): 8 s (25 k-points) and 22 s (108 k-points) on 4 vCPUs (AMD EPYC).", "Our DFT code, r²SCAN single point with band energies (20 atoms, 25 k-points, bands at 26 k-points): 11 s on 16 vCPUs (AMD EPYC).", "Our DFT code, r²SCAN single point with band energies (20 atoms, 25 k-points, bands at 3 k-points): 10 s on 4 vCPUs (AMD EPYC).", "Our DFT code, HSE06 single point (20 atoms, 16 k-points): 31 s on 16 vCPUs (AMD EPYC).", "Our DFT code, r²SCAN single point with band energies (20 atoms, 32 k-points, bands at 4 k-points): 24 s on 4 vCPUs (Intel Xeon).", "Our DFT code, r²SCAN DFPT Γ-point phonons, permittivity and Born charges with their ground state (20 atoms, 25 k-points, further k-points of its own for the field's response): 31 s on 16 vCPUs (AMD EPYC).", "pydefect, finite-size charge corrections, 24 runs: 2 to 3 s each on 4 vCPUs (AMD EPYC), summing to 57 s.", "Its runs, timed or not, include those on the perfect crystal, and the semilocal search for the defect's structures."]}}